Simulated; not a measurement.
{"property": "core-level binding energies and their shifts (XPS)", "surface": "amorphous HfO₂ with 6.7 OH per nm²", "species": "What this step leaves on the surface.", "step": "First ligand exchange, on amorphous HfO₂ with 6.7 OH per nm²: AlCl₃ monomer binds at O–H and loses Cl as HCl", "equation": "O–H* + AlCl₃ → O–AlCl₂* + HCl", "notation": "A star marks what is bound to the surface. AlCl₃ arrives as a monomer. Such compounds can form dimers or chains, and the energies leave out what it takes to part those.", "molecules": ["AlCl₃, aluminium trichloride", "HCl, hydrogen chloride"], "structure_from": "r²SCAN+rVV10 in our DFT code relaxed it, after a search with a learned potential. In that functional the step's energy is -1.97 eV, where a negative one is downhill. That doesn't show that the step occurs, and the product may have lower forms.", "series": ["Core levels after a step on several surfaces: AlCl₃ monomer binds at X–H and loses Cl as HCl, changing the surface", "Core levels after a step on amorphous HfO₂ with 6.7 OH per nm²: AlL₃ binds at O–H and loses L as HL, changing the ligand L", "Core levels after a step on amorphous HfO₂ with 6.7 OH per nm²: AlCl₃ monomer loses one Cl after another, the first as it arrives from the gas, changing the number of ligands already lost"], "slab": "The slab was cut from a glass that the learned potential PET-MAD-S 1.6 quenched from the melt, and that r²SCAN+rVV10 relaxed to zero stress. Its lower part is held, and carries three split water molecules. That potential placed the water, and annealed the slab, and r²SCAN+rVV10 then chose among several forms. Here its cell has 63 O, 28 Hf, 13 H, Al and 2 Cl in all, on 1.19 nm², which makes 0.84 of the added species per nm². This is one patch of 1.2 nm² of one glass, whose sites differ from each other and from other patches'.", "definition": "A binding energy is the energy that takes one electron out of that atom's core shell, with the other electrons relaxed and the nuclei held, as in the main line of an X-ray photoelectron spectrum (XPS). It counts from the clean face's vacuum level, with the substrate's own lines held where they are on the clean face, as spectra are aligned in practice. A measured spectrum counts from the sample's Fermi level, and so lies several eV lower, so it's the distances between the lines here, the substrate's included, that compare with one. A shift is this line less the other, so that a positive one is a higher binding energy. Its initial-state part is the change in the depth of the shell's Kohn–Sham level without a hole, and its final-state part is the rest, which is negative where the hole is better screened. Satellites, multiplets and vibrations are left out.", "method": "Plane-wave PAW DFT in VASP 6.6.1, in r²SCAN, HSE06 and PBEsol, all on that one structure, with a cutoff of 450 eV, real-space projectors, Gaussian smearing of 0.05 eV, the Γ point, and the Coulomb kernel cut off across the vacuum. The PAW files are O, Hf_sv_GW, H, Al_GW and Cl_GW. Each energy is the difference of two self-consistent total energies, with and without the hole (ΔSCF). The hole is spherical and has no spin, and the rest of the core is frozen. The runs have no spin. The electron leaves the slab. Our own classical correction turns the thin slab, with a hole in every cell, into a thick solid with one hole. It treats the hole as a charge in a layered dielectric (after Komsa and Pasquarello, Phys. Rev. Lett. 110, 095505, 2013), whose permittivity is the slab's own answer to a field in r²SCAN. With a hole the bands' fillings are held, with few or no empty bands, so VASP's warnings of too few bands and of their order are expected. The energy is minimised until a step gains under 3 meV, or for at most 16 steps (twice, if those still gain over 30), in PBEsol from the ground state's orbitals, and then in each other functional from the last one's. That aims at the state which grows out of the ground state, though where the hole pulls an empty level down, electrons can drift into it. Charges are Bader's, from critic2, and count the hole's own. They're only a rough guide to a shift, since a hole makes its atom's basin swell, and the border between two atoms of one element moves easily. So a species' gain of Bader electrons overstates what the hole draws from the slab, most of all where its atom is bonded to the surface. A bond here is a distance within about 0.4 Å of the sum of two covalent radii. For H that is 0.3 Å, so a line's fragment may be named without an H that bridges to the surface.", "scale": "The calculation gives only differences, so each functional is made to match one measured line of each element, which no shift depends on: Al 2p3/2 at 72.7 eV from the Fermi level in aluminium (as given by Preobrajenski et al., 2021), with HSE06 made to match r²SCAN on AlCl3 gas instead; Cl 2p3/2 at 207.39 eV in HCl gas (as given by Beach, 1985); O 1s at 539.9 eV in H2O gas (as given by Ozaki et al., 2016); Hf 4f7/2 at 14.2 eV from the Fermi level in hafnium (as given by the X-Ray Data Booklet), with HSE06 made to match r²SCAN on HfCl4 gas instead. ", "known_errors": "Our lab check was on OH, water and small molecules on oxides, half of them on TiO₂. r²SCAN missed 14 measured shifts between two lines of one element in one sample by 0.30 eV on average, or 11% of their mean size (HSE06 by 0.31 eV and PBEsol by 0.29 eV), and by 1.1 at most, and had the right sign in 14 of the 14 of 0.2 eV or more. It missed 4 distances between lines of unlike elements by 0.34 eV on average, or 0.16% (HSE06 by 0.26 eV and PBEsol by 0.53 eV), and by 0.5 at most. That met our own marks. It had no case like this one, with such a species on this sort of substrate, so these values' errors may be larger. The scale of Al and Hf is set in a metallic crystal, and carries over to other materials less well. On such scales r²SCAN's binding energies of gases were off from measurements by -0.1 to +0.1 eV for Sn, -1.2 to -0.3 eV for Ti, -1.1 to -0.3 eV for Cr, +0.3 to +0.4 eV for Fe and +0.2 to +0.9 eV for Co (at most 0.3%), and no other element was tested. A distance between such a line and another element's has that error too, and shifts between like compounds should be surer. On the molecules by which we chose the PAW files, r²SCAN's shifts differed on average from those of all-electron PySCF, whose whole core relaxes, by 0.15 eV for Al (6%; 6 molecules; 0.09 eV in the final-state part alone), 0.09 eV for Cl (3%; 7 molecules; 0.03 eV in the final-state part alone), 0.03 eV for O (2%; 8 molecules; 0.05 eV in the final-state part alone) and 0.04 eV for Hf (2%; 3 molecules; 0.25 eV in the final-state part alone). In tests on a few insulators and semiconductors, a line moved by 0.03 eV on average and 0.16 at most with the holes twice as far apart, at the same coverage (21 holes, in PBEsol); by 0.03 eV on average and 0.10 at most with a thicker slab (9 holes, in PBEsol); by 0.01 eV on average and 0.08 at most with a finer k-mesh (15 holes, in PBEsol); by 0.03 eV on average and 0.13 at most with a cutoff of 600 eV and exact projectors (9 holes, in r²SCAN). Between our thin slabs of one compound, the distance of the substrate's own lines from each other varies by up to about 0.4 eV (0.7 in SrTiO₃). No shift of a surface species from a free molecule was checked against measurements, and such a one also has the error of the face's vacuum level. The lines are for this coverage, and include the field of the species in the other cells. In three PBEsol tests outside metals, a quarter of the coverage moved a line by 0.14 to 0.37 eV, or 14 to 27% of the species' change to the vacuum level. A line also depends on its structure: bonds 0.02 Å shorter moved one molecule's Hf 4f by 0.22 eV.", "substrate": {"about": "Its own lines are of a hole on one atom near the clean slab's middle, which is only 6 Å under its outermost atoms, moved by their initial-state shifts to the mean of that element's atoms there.", "binding_energy_eV": {"Hf 4f7/2": {"r²SCAN": 20.53, "HSE06": 20.5, "PBEsol": 20.19}, "O 1s": {"r²SCAN": 534.35, "HSE06": 534.35, "PBEsol": 534.51}}, "standard_deviation_of_those_atoms'_levels_in_r²SCAN_eV": {"Hf": 0.2, "O": 0.3}, "electronic_permittivity_in_the_slab's_middle_in_r²SCAN": 4.4, "change_of_the_vacuum_level_from_the_clean_face's_in_r²SCAN_eV": 0.95}, "lines": [{"line": "Al 2p3/2", "atom": "Al1", "which_is": "Al in AlCl2, bonded to 2 Cl, and to 2 O of the surface", "atoms_like_it_with_itself": 1, "bond_lengths_ang": {"Cl": [2.12, 2.18], "surface O": [1.7, 1.82]}, "height_over_the_clean_face's_outermost_heavy_atom_ang": 0.1, "binding_energy_eV": {"r²SCAN": 78.78, "HSE06": 78.75, "PBEsol": 78.57}, "shifts": [{"from": "free AlCl3's Al bonded to 3 Cl", "eV": {"r²SCAN": -3.86, "HSE06": -3.89, "PBEsol": -3.84}, "initial-state_part_in_r²SCAN_eV": -2.81, "final-state_part_in_r²SCAN_eV": -1.05}], "in_r²SCAN": {"bader_charge_without_and_with_the_hole_e": [2.44, 2.76], "species'_gain_of_bader_electrons_with_the_hole": 0.29, "correction_for_the_hole's_images_already_included_eV": 2.95}}, {"line": "Cl 2p3/2", "atom": "Cl2", "which_is": "Cl in AlCl2, bonded to Al", "atoms_like_it_with_itself": 1, "bond_lengths_ang": {"Al": [2.12]}, "height_over_the_clean_face's_outermost_heavy_atom_ang": 1.9, "binding_energy_eV": {"r²SCAN": 203.49, "HSE06": 203.5, "PBEsol": 203.51}, "shifts": [{"from": "free AlCl3's Cl bonded to Al", "eV": {"r²SCAN": -2.94, "HSE06": -2.92, "PBEsol": -2.93}, "initial-state_part_in_r²SCAN_eV": -2.07, "final-state_part_in_r²SCAN_eV": -0.87}], "in_r²SCAN": {"bader_charge_without_and_with_the_hole_e": [-0.83, 0.03], "species'_gain_of_bader_electrons_with_the_hole": 0.11, "correction_for_the_hole's_images_already_included_eV": 3.18}}, {"line": "Cl 2p3/2", "atom": "Cl3", "which_is": "Cl in AlCl2, bonded to Al", "atoms_like_it_with_itself": 1, "bond_lengths_ang": {"Al": [2.18]}, "hydrogen_bonds": ["accepted from O, 2.55 Å from the H", "accepted from O, 2.37 Å from the H"], "height_over_the_clean_face's_outermost_heavy_atom_ang": 0.4, "binding_energy_eV": {"r²SCAN": 203.62, "HSE06": 203.62, "PBEsol": 203.64}, "shifts": [{"from": "free AlCl3's Cl bonded to Al", "eV": {"r²SCAN": -2.81, "HSE06": -2.81, "PBEsol": -2.8}, "initial-state_part_in_r²SCAN_eV": -1.62, "final-state_part_in_r²SCAN_eV": -1.19}], "in_r²SCAN": {"bader_charge_without_and_with_the_hole_e": [-0.82, 0.01], "species'_gain_of_bader_electrons_with_the_hole": 0.13, "correction_for_the_hole's_images_already_included_eV": 2.96}}, {"line": "O 1s", "atom": "O4", "which_is": "surface O bonded to H and Hf, and to Al of the species", "atoms_like_it_with_itself": 1, "bond_lengths_ang": {"H": [0.96], "Hf": [2.19], "species Al": [1.82]}, "height_over_the_clean_face's_outermost_heavy_atom_ang": 0.0, "binding_energy_eV": {"r²SCAN": 537.38, "HSE06": 537.37, "PBEsol": 537.32}, "shifts": [{"from": "the substrate's own line", "eV": {"r²SCAN": 3.03, "HSE06": 3.02, "PBEsol": 2.81}, "initial-state_part_in_r²SCAN_eV": 1.41, "final-state_part_in_r²SCAN_eV": 1.62}], "in_r²SCAN": {"bader_charge_without_and_with_the_hole_e": [-1.46, -0.87], "correction_for_the_hole's_images_already_included_eV": 2.9}}, {"line": "O 1s", "atom": "O5", "which_is": "surface O bonded to Hf, and to Al of the species", "atoms_like_it_with_itself": 1, "bond_lengths_ang": {"Hf": [1.94], "species Al": [1.7]}, "height_over_the_clean_face's_outermost_heavy_atom_ang": -1.3, "binding_energy_eV": {"r²SCAN": 534.15, "HSE06": 534.11, "PBEsol": 534.26}, "shifts": [{"from": "the substrate's own line", "eV": {"r²SCAN": -0.2, "HSE06": -0.24, "PBEsol": -0.25}, "initial-state_part_in_r²SCAN_eV": -0.73, "final-state_part_in_r²SCAN_eV": 0.53}], "in_r²SCAN": {"bader_charge_without_and_with_the_hole_e": [-1.43, -0.82], "correction_for_the_hole's_images_already_included_eV": 2.69}}], "agreement_of_the_functionals": {"shifts_whose_sign_they_agree_on": 5, "shifts_whose_sign_they_disagree_on": 0, "their_mean_span": "0.07 eV, or 3% of the shifts' mean size"}, "clean_face's_top_atoms'_binding_energies_in_r²SCAN_eV": ["O bonded to H and 2 Hf, 2.6 Å deep: 535.39", "O bonded to H and 2 Hf, 1.3 Å deep: 536.52", "O bonded to H and Hf, 1.5 Å deep: 535.20", "O bonded to 3 Hf, 3.4 Å deep: 534.43", "O bonded to 4 Hf, 3.5 Å deep: 533.94", "O bonded to 4 Hf, 3.2 Å deep: 534.44"], "structure": {"about": "In Å, with z along the outward normal. The atoms with lines are numbered, and the rest of the species and the slab's nearest atoms follow.", "cell_ang": [[11.045, 0.0, 0.0], [-0.301, 10.819, 0.0], [0.0, 0.0, 25.0]], "atoms": ["Al1 0.00 0.00 0.00", "Cl2 1.16 -0.36 1.74", "Cl3 -1.46 1.59 0.30", "O4 -0.99 -1.52 -0.15", "O5 0.81 0.30 -1.46", "H -1.01 -2.01 0.67", "Hf 1.32 -0.36 -3.21", "Hf -1.97 -2.37 -1.92", "H -2.89 0.03 -0.77", "H -0.08 2.95 -1.36", "H -0.29 -4.06 -0.46", "O -0.31 -1.68 -2.85", "O -3.13 -0.58 -1.49", "O -1.05 -4.16 -1.03", "O 1.77 1.71 -3.77", "O 3.36 -0.21 -3.03", "H -3.45 3.46 -1.10", "O -3.01 3.64 -1.94", "O 0.10 3.76 -1.86", "H -0.39 -2.11 -3.78", "O -3.78 -3.42 -1.38"]}, "run_times": ["the ground state of a slab in VASP, in PBEsol and then r²SCAN and then HSE06, with its answer to a field (107 atoms): 1,987 s on 16 vCPUs (AMD EPYC).", "a core hole of a slab in VASP, in PBEsol and then r²SCAN and then HSE06, 5 runs (107 atoms): 1,291 to 1,713 s each on 16 vCPUs (AMD EPYC)."]}